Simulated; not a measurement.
{"step": "RhI3* → RhI2* + I*", "face": "MnP-type RhSi(011)", "about": "Part of a network of reactions for the thermal atomic layer deposition of RhSi on itself. The slab was cut from the crystal at rev-vdW-DF2's lattice (a = 5.570, b = 3.107, c = 6.393 Å), and is 7.0 Å thick, with its lowest 50% of atoms held and Si outermost. In rev-vdW-DF2 it had the lowest surface energy of 38 endings of 9 low-index faces that aren't polar, each in its smallest cell, at chemical potentials midway between those of the film's equilibria with its two neighbouring solids. In rev-vdW-DF2's tests of this slab with Cl, CO and an adatom, a finer k-mesh than the energies' moved an energy of adsorption by up to 0.02 eV (1.2%), and more held layers by 0.05 eV (3.8%), where the percentages are of those energies' mean size. The film is taken to be this form of the crystal, though it may grow in another, or be amorphous.", "method": "Plane-wave PAW DFT in our DFT code. rev-vdW-DF2 made the structures and vibrations, from starts that learned potentials proposed, and r²SCAN+rVV10, optB88-vdW and RPBE are single points on those structures. optB88-vdW is close kin to rev-vdW-DF2, so their agreement shows little, and RPBE has no dispersion, so it binds large fragments too weakly. A star marks what is adsorbed. Each fragment is alone in its cell on a clean face, where a film that grows is crowded and rough. Energies are electronic, with no zero-point energy unless they say so. The slab is Rh48Si48, with its lowest 48 atoms held, in a cell of 1.58 nm² by 22.5 Å, with a dipole correction. Its k-mesh is 2×2 shifted for structures and 2×2 shifted for energies, which are extrapolated from a Gaussian smearing of 0.2 eV. Each energy had a search for lower electronic states. rev-vdW-DF2's also tested for a magnet, and the other methods have spin only where it found one. Wavenumbers are with the slab held still, so by the reduced mass the stretch of a bond to one of its atoms is too low, by up to about half where that atom is much the lighter. Reactants and products are each at their lowest found, and apart, from runs that aren't among those timed here. Free molecules and solids were relaxed in rev-vdW-DF2 too, in cells and meshes of their own, and each method has one cutoff for them and the slab. Atoms count as bonded within 1.22 times the sum of their covalent radii plus 0.1 Å, and hollows of different stacking aren't told apart.", "search": "The learned potential PET-MAD began 18 scans and 40 guesses with the bonds half made, and refined the lowest, which it also tried at 24 other places. Another learned potential climbed from 32 copies of the lowest tops. DFT tried 4 of the lowest paths, and a lower one may exist. Moves between sites and conformers are taken to be faster than the step. One calculator jumped between all these structures, which is the likely cause of any warning on its trajectory's energy.", "known_errors": ["Against 15 barriers of small molecules on Ru, Rh, Ir and NiAl, derived from measurements (three are those of functionals that match molecular beams, one of them RPBE), the mean absolute error was 0.41 eV (46% of the mean size) in rev-vdW-DF2, 0.50 (55%) in r²SCAN+rVV10, 0.35 (39%) in optB88-vdW and 0.16 (18%) in RPBE. On average rev-vdW-DF2 put the 7 from the gas 0.56 eV (77%) too low, the 5 splittings on the surface 0.29 eV (31%) too low and the 3 recombinations 0.28 eV (22%) too high. In rev-vdW-DF2, 29 differences between them of over 0.2 eV (0.87 on average) were 58% off, and 86% had the right sign. So rev-vdW-DF2 missed our pass mark (0.2 eV and 25%, with differences under 50% off and 85% right in sign). RPBE met it. Trends between faces are barely tested. No measured case had a halogen, a precursor or a large ligand, or was on Mo or a silicide.", "In all 26 whole reactions that were checked against tabulated enthalpies (of metal halides, carbonyls and RuO₄), all four methods put the way from the gaseous precursor to the film too far uphill, by a mean 1.6 to 1.9 eV a molecule (47% to 57% of the mean size). Their spread doesn't show this error, and how it's shared among the steps is unknown.", "A random 162 steps were searched again on PET-MAD alone, about three times as hard and from another seed. In rev-vdW-DF2 its top was over 0.1 eV lower (about 14% of a typical barrier) in 24, and that much higher in 11. Only 10 of the lower ones were converged saddles that lead to the products, and those were at most 0.5 eV lower.", "As a test of the program alone, VASP made r²SCAN+rVV10 single points on the same structures for 1099 steps of smaller fragments without spin. Its barriers differed from our DFT code's by a mean 0.004 eV (0.6% of their mean size), and by at most 0.03."], "outcome": "The top is a saddle that was converged on DFT's forces, with a negative curvature along its mode. DFT relaxations from its two sides gave the structures before and after it. Those could stop at 0.05 eV/Å, so either may be a shelf and no true minimum.", "top_above_the_reactants_eV": {"rev-vdW-DF2": 0.16, "r²SCAN+rVV10": 0.2, "optB88-vdW": 0.11, "RPBE": 0.25, "range": "0.14 eV, 78% of their mean size (0.09 eV without RPBE)"}, "top_above_the_free_molecule_eV": {"rev-vdW-DF2": -4.99, "r²SCAN+rVV10": -5.26, "optB88-vdW": -4.94, "RPBE": -3.24, "range": "2.02 eV, 44% of their mean size (0.32 eV without RPBE)", "signs": "agree"}, "reaction_energy_eV": {"rev-vdW-DF2": -0.45, "r²SCAN+rVV10": -0.42, "optB88-vdW": -0.45, "RPBE": -0.19, "range": "0.26 eV, 69% of their mean size (0.03 eV without RPBE)", "signs": "agree"}, "rates": {"about": "By transition-state theory, at kT/h over the highest in free energy of the top and the two sides, with no tunnelling, diffusion or count of equivalent paths. Where two fragments meet, a constant is per site, and is to be multiplied by both coverages. The adsorbate's atoms vibrate harmonically on a rigid slab, with imaginary modes and those under 50 cm⁻¹ raised to that, which understates the entropy of what is loosely bound.", "°C": [200, 300, 400], "forward": {"rev-vdW-DF2_zero_point_change_to_the_top_eV": -0.01, "rev-vdW-DF2_prefactor_over_the_top_at_300_°C_per_s": "2.3e+12", "log10_rate_constant_per_s": {"rev-vdW-DF2": [10.8, 11.1, 11.3], "r²SCAN+rVV10": [10.3, 10.7, 11.0], "optB88-vdW": [11.2, 11.4, 11.6], "RPBE": [9.7, 10.2, 10.5], "range": [1.5, 1.2, 1.1], "range_without_RPBE": [0.9, 0.7, 0.6]}}, "backward": {"rev-vdW-DF2_zero_point_change_to_the_top_eV": -0.01, "rev-vdW-DF2_prefactor_over_the_top_at_300_°C_per_s": "2.0e+12", "log10_rate_constant_per_s": {"rev-vdW-DF2": [6.0, 7.1, 7.9], "r²SCAN+rVV10": [5.8, 6.9, 7.7], "optB88-vdW": [6.3, 7.4, 8.1], "RPBE": [7.6, 8.5, 9.0], "range": [1.8, 1.6, 1.3], "range_without_RPBE": [0.5, 0.5, 0.4]}}, "from_the_gas": {"about": "Of an ideal gas that is trapped at every collision, and then either leaves or takes this step, on 15 sites a nm².", "collisions_per_site_and_s_at_10_Pa": [3700.0, 3300.0, 3100.0], "log10_chance_per_collision": {"rev-vdW-DF2": [0.0, 0.0, 0.0], "r²SCAN+rVV10": [0.0, 0.0, 0.0], "optB88-vdW": [0.0, 0.0, 0.0], "RPBE": [0.0, 0.0, 0.0], "range": [0.0, 0.0, 0.0], "range_without_RPBE": [0.0, 0.0, 0.0]}}}, "in_rev-vdW-DF2": {"apart": {"RhI3*": "Rh to 2 Rh and 2 Si; I to 2 Rh (×2)", "RhI2*": "Rh to 4 Rh and 2 Si; I to 1 Rh (×2)", "I*": "I to 2 Rh and 1 Si"}, "along_the_path": {"before": {"eV_against_the_top_on_the_structures_mesh": -0.01, "parting_Rh1–I3_Å": 2.83, "bonded": "Rh to 4 Rh and 2 Si; I to 2 Rh and 1 Si; I to 1 Si; I to 1 Rh and 1 Si"}, "top": {"eV_against_the_top_on_the_structures_mesh": 0.0, "parting_Rh1–I3_Å": 3.03, "bonded": "Rh to 4 Rh and 2 Si; I to 1 Rh (×2); I to 1 Si"}, "after": {"eV_against_the_top_on_the_structures_mesh": -0.28, "parting_Rh1–I3_Å": 4.2, "bonded": "Rh to 4 Rh and 2 Si; I to 1 Rh (×2); I to 1 Rh and 1 Si"}}, "at_the_top": {"bonds_to_the_slab_Å": {"Rh1–Si(s)": [2.27, 2.44], "Rh1–Rh(s)": [2.72, 2.77, 2.88, 3.04], "I2–Rh(s)": [2.84], "I3–Si(s)": [2.58], "I4–Rh(s)": [2.84]}, "own_bonds_Å": {"Rh1–I2": 2.75, "Rh1–I3": 3.03, "Rh1–I4": 2.7}, "bader_charge_e": -1.11, "bader_charges_e": {"Rh1": -0.39, "I2": -0.18, "I3": -0.34, "I4": -0.2}, "work_function_eV": {"clean": 4.84, "with_it": 5.02}, "d_band_centre_of_the_bonded_atoms_when_clean_eV": -2.06, "largest_move_of_a_slab_atom_Å": 0.42, "wavenumbers_cm-1": "17i 23 31 45 61 70 84 101 115 141 164 205", "structure_Å": "Rh1 0.00 0.00 1.00; I2 -1.80 -1.81 2.01; I3 2.10 -1.09 2.90; I4 -0.10 2.34 2.35; Si(s) -0.15 0.07 -1.43; Rh(s) -2.46 -0.20 -0.77; Rh(s) 1.91 1.20 -0.79; Rh(s) -0.76 2.26 -0.41; Rh(s) -0.48 -2.23 -0.48; Si(s) 1.84 -1.15 0.34"}}, "notes": ["No barrier was sought between the gas and its adsorbed state."], "run_times": ["a search for a fragment's poses with the learned potential PET-MAD (100 atoms): 631 s on 16 vCPUs (Intel Xeon).", "a search for a step's saddles with the learned potential PET-MAD (100 atoms): 884 s on 16 vCPUs (Intel Xeon).", "rev-vdW-DF2 search for a saddle and its ends in our DFT code, with the learned potential PET-MAD choosing the steps, 2 runs (100 atoms): 424 to 1,110 s each on 16 vCPUs (AMD EPYC).", "rev-vdW-DF2 relaxation of a slab in our DFT code (96 atoms): 34 s on 16 vCPUs (AMD EPYC).", "rev-vdW-DF2 single point on a slab in our DFT code, with a search for lower electronic states, 3 runs (96 to 100 atoms): 20 to 243 s each on 16 vCPUs (AMD EPYC).", "r²SCAN+rVV10 single point on a slab in our DFT code, with a search for lower electronic states, 2 runs (96 to 100 atoms): 98 to 190 s each on 16 vCPUs (AMD EPYC, Intel Xeon).", "optB88-vdW single point on a slab in our DFT code, with a search for lower electronic states, 2 runs (96 to 100 atoms): 34 to 54 s each on 16 vCPUs (AMD EPYC).", "RPBE single point on a slab in our DFT code, with a search for lower electronic states, 2 runs (96 to 100 atoms): 19 to 83 s each on 16 vCPUs (AMD EPYC, Intel Xeon).", "searches for saddles and their ends with a learned potential, and not DFT (100 atoms): 21 s on one shared H100.", "rev-vdW-DF2 force constants of an adsorbate by finite differences in our DFT code (100 atoms): 1,516 s on 16 vCPUs (Intel Xeon)."]}